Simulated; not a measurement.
{"formula": "Mg5Au3Sn", "space_group": "P6_3/mcm", "property": "plasma frequency and Fermi velocity", "method": {"name": "r²SCAN", "program": "The DFT code and BoltzTraP2 26.3.1", "known_error": "In our tests on 28 metals, its plasma frequencies missed the measured ones by 13% in the median and were mostly too high, most of all in the magnets Fe and FeSn, at 1.7 and 2.6 times the measured."}, "notes": ["BoltzTraP2 interpolated the bands from 2200 irreducible k-points. The sums over the Fermi surface are at 300 K, without spin–orbit coupling. The plasma frequency is Drude's, unscreened. All electrons are taken to have one mean free path λ, which isn't calculated. Correlations that make electrons heavier are left out."], "structure": {"cell": {"a": 8.19, "c": 6.005}, "sites": [["Mg", "4d", "1/3", "2/3", 0], ["Mg", "6g", 0.325, 0, 0.25], ["Au", "6g", 0.6467, 0, 0.25], ["Sn", "2b", 0, 0, 0]], "relaxed_in": "r²SCAN", "starting_structure": "a calculated one from the Alexandria database"}, "values": {"plasma_frequency_eV": 5.04, "rms_fermi_velocity_1e5_m_per_s": 8.03, "resistivity_times_mean_free_path_1e-16_ohm_m2": 17.1, "lowest_plasma_frequency_eV": 4.85, "highest_plasma_frequency_eV": 5.39, "resistivity_times_mean_free_path_along_best_axis_1e-16_ohm_m2": 15.3, "resistivity_times_mean_free_path_along_worst_axis_1e-16_ohm_m2": 18.2}, "ground_state": {"method": "r²SCAN", "program": "dft", "energy_above_hull_meV_per_atom": 93, "magnetic_order": "none"}, "notes_on_the_results": {"notes": ["The plasma frequency is 4.85 eV in the ab plane and 5.39 along c, with a root mean square of 5.04. On their own k-mesh, these sums have 0.29 states per eV and atom at the Fermi level.", "The resistivity times λ is 18.2 × 10⁻¹⁶ Ω m² in the ab plane and 15.3 along c, with a harmonic mean of 17.1."]}, "run_times": {"this_property": ["r²SCAN single point with band energies, 13 runs (18 atoms, 175 k-points): from 17 s (bands at 35 k-points) to 94 s (bands at 733 k-points) on 16 vCPUs, summing to 10 min.", "BoltzTraP2, band interpolation and Boltzmann transport, 6 runs (18 atoms): from 10 s (8 bands, 35 irreducible k-points) to 62 s (9 bands, 2,200 irreducible k-points) on 4 vCPUs (AMD EPYC), summing to 2.3 min.", "Together these used 2.9 vCPU-hours."]}}